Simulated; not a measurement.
{"reaction": "TaO(OH)3 → TaO(OH)2 + OH", "what": "Loss of OH from trihydroxooxotantalum as a radical, in the gas", "ligands": {"OH": "hydroxo"}, "about": "Each species is calculated as one uncharged molecule in vacuum, in its lowest form found, whatever its form in a real solid, liquid or vapour. Molecules are chosen to fill series, and some have never been made.", "series": ["Loss of OH from MO(OH)3 as a radical, in the gas", "Loss of X from Ta(O)X3 as a radical, in the gas", "Loss of OH from Ta(OH)3Z (Z doubly bound) as a radical, in the gas"], "method": {"program": "The DFT code, in Gaussian basis sets, with all electrons and scalar relativity (X2C).", "structures": "Shapes, conformers and spins were searched with the learned potential OrbMol-v2. The lowest few of each spin were then relaxed in PBE0-D3(BJ), which also gave the harmonic vibrations. That used x2c-TZVPPall on C and H, and the energies' basis on other atoms.", "energies": "Single points on those structures, each with a search for lower electronic states, in x2c-TZVPPall (quadruple zeta from K on) with added diffuse functions, and with no counterpoise correction. Open shells are unrestricted, and so is a singlet where that lowers it. Each species has the spin that is lowest in ωB97M-V, which is the main method. ωB97M(2) is a double hybrid. Its second-order term can fail badly for a partly filled d shell, above all in the first row.", "CCSD(T)": "On restricted Hartree–Fock orbitals, in x2c-TZVPPall, plus MP2's change on going to x2c-QZVPPall with added diffuse functions. Hf to Hg instead have cc-pwCVTZ-PP and cc-pwCVQZ-PP, with core potentials. The valence is correlated, with any shells just under it, and the rest is frozen. It isn't extrapolated to a complete basis.", "thermal_terms": "An ideal gas at 1 bar, of rigid rotors with PBE0-D3(BJ)'s unscaled harmonic vibrations. The entropy of modes under about 100 cm⁻¹ is damped by Grimme's formula. Only one conformer counts, so entropies and free energies of floppy molecules are rough. All the methods share these terms, and the spin–orbit shift.", "charges_and_bond_orders": "Intrinsic charges and spin populations come from the DFT code's own form of intrinsic atomic orbitals, and bond orders are Wiberg–Mayer indices in similar orbitals.", "spin_orbit_coupling": "Its shift is that of self-consistent two-component PBE0, in a triple-zeta basis with spin–orbit core potentials on heavy atoms. A light degenerate radical has its first-order lowering instead, and a free F, Cl or Br atom has its hydride's shift plus that lowering (an atom's from the DFT code's built-in PBE atom)."}, "check_against_measurements": "This reaction counts as unchecked, as the check had too few cases like it. On 30 measured transition metals' bond enthalpies (nearly all to F, Cl or methyl, and none of them to Zr or Hf), ωB97M-V is off by a mean of 18 kJ/mol (4.8%), and passes the marks that were set beforehand.", "check_of_the_search": "Of 139 random reactions that were searched again, with 2.5 times the effort and other random starts, 0 of 263 species and 2 of 32 saddles came out over 4 kJ/mol lower. The largest fall in a barrier was 41 kJ/mol (13%). The reaction enthalpies moved by a mean of 0.1 kJ/mol (0.04%). That leaves out 1 whose repeat hadn't ended.", "products_less_reactants": {"enthalpy_at_298_K_kJ_per_mol": {"ωB97M-V": 527.0, "PBE0-D3(BJ)": 517.3, "r²SCAN-D4": 523.0, "ωB97M(2)": 528.9, "CCSD(T)": 529.6}, "agreement": "The 5 values agree on its sign. They span 12 kJ/mol, or 2% of ωB97M-V's.", "its_parts_kJ_per_mol": {"ωB97M-V electronic energy": 537.2, "spin–orbit shift": -1.4, "PBE0-D3(BJ) zero-point energy": -14.0, "heating to 298 K": 5.2}, "PBE0-D3(BJ)_entropy_at_298_K_J_per_mol_K": 172, "ωB97M-V_Gibbs_energy_at_1_bar_kJ_per_mol": {"298 K": 476, "500 K": 442, "700 K": 409}, "D3(BJ)_dispersion's_part_of_PBE0's_value_kJ_per_mol": 4.0}, "the_broken_bond_in_PBE0-D3(BJ)": {"ligand": "OH", "distances_Å": {"Ta–O": 1.901}, "bond_order": 0.95, "relaxed_force_constant_N_per_m": 401, "ligand's_intrinsic_charge_e": -0.38, "ligand's_Bader_charge_e": -0.61, "electronic_energy_to_part_the_unrelaxed_fragments_kJ_per_mol": 544, "their_relaxation_afterwards_kJ_per_mol": {"the rest": -17, "the ligand": -1}}, "ceilings_on_the_rate": {"method": "A rough ceiling, as no path was searched: the equilibrium constant, times the rate at which the two products would rejoin if every collision of hard spheres 5 Å across did so, and at most kT/h. A barrier to rejoining, a change of spin or the need to line up makes the real rate lower, perhaps by powers of ten. It's the forward rate alone, in the high-pressure limit, so a small molecule at a reactor's pressure can be far slower, and a surface far faster. The rates aren't checked against measurements, and an error of 10 kJ/mol changes one 8-fold at 300 °C. The methods share their entropies, whose error can be tenfold too, and isn't in the spread.", "200 °C": {"log10_of_the_rate_per_s": {"ωB97M-V": -39.3, "PBE0-D3(BJ)": -38.2, "r²SCAN-D4": -38.8, "ωB97M(2)": -39.5, "CCSD(T)": -39.6}, "spread_across_methods_in_powers_of_ten": 1.4, "in_ωB97M-V": {"set_by": "the products' parting", "ΔH_kJ_per_mol": 526, "log10_of_the_prefactor_of_exp(−ΔH/RT)_per_s": 18.8}}, "300 °C": {"log10_of_the_rate_per_s": {"ωB97M-V": -29.2, "PBE0-D3(BJ)": -28.3, "r²SCAN-D4": -28.9, "ωB97M(2)": -29.4, "CCSD(T)": -29.5}, "spread_across_methods_in_powers_of_ten": 1.1, "in_ωB97M-V": {"set_by": "the products' parting", "ΔH_kJ_per_mol": 526, "log10_of_the_prefactor_of_exp(−ΔH/RT)_per_s": 18.7}}, "400 °C": {"log10_of_the_rate_per_s": {"ωB97M-V": -22.2, "PBE0-D3(BJ)": -21.4, "r²SCAN-D4": -21.9, "ωB97M(2)": -22.3, "CCSD(T)": -22.4}, "spread_across_methods_in_powers_of_ten": 1.0, "in_ωB97M-V": {"set_by": "the products' parting", "ΔH_kJ_per_mol": 525, "log10_of_the_prefactor_of_exp(−ΔH/RT)_per_s": 18.5}}}, "species": [{"species": "TaO(OH)3", "name": "trihydroxooxotantalum", "formula": "H3O4Ta", "spin": "singlet", "starts_relaxed": {"by the learned potential": 36, "by DFT, until clearly higher": 3}, "in_PBE0-D3(BJ)": {"bonds_to_the_centre": [{"ligand": "O", "count": 1, "distances_Å": {"Ta–O": 1.715}, "bond_order": 1.93, "relaxed_force_constant_N_per_m": 864, "ligand's_intrinsic_charge_e": -0.66}, {"ligand": "OH", "count": 3, "distances_Å": {"Ta–O": 1.901}, "bond_order": 0.95, "relaxed_force_constant_N_per_m": 401, "ligand's_intrinsic_charge_e": -0.38}], "angles_degrees": {"O–Ta–O": [109, 110]}, "centre's_charge_e": {"intrinsic": 1.81, "Bader": 2.87}, "dipole_moment_D": 0.09, "highest_filled_level_eV": -9.38, "orbital_gap_eV": 8.7, "zero_point_energy_kJ_per_mol": 112.3, "entropy_at_298_K_J_per_mol_K": 349, "strongest_harmonic_infrared_bands_[cm⁻¹,km/mol]": [[360, 379], [548, 295], [566, 214], [716, 263], [3950, 547]], "atoms_Å": "Ta 0.000 0.000 0.000; O -0.137 1.237 -1.180; O 1.459 -1.133 -0.446; H 2.056 -1.077 -1.190; O 0.301 0.788 1.703; H 0.372 1.714 1.931; O -1.608 -1.013 0.038; H -2.398 -0.902 -0.488"}}, {"species": "TaO(OH)2", "name": "dihydroxooxotantalum", "formula": "H2O3Ta", "spin": "doublet", "⟨S²⟩_in_ωB97M-V": 0.752, "starts_relaxed": {"by the learned potential": 32, "by DFT, until clearly higher": 5}, "in_PBE0-D3(BJ)": {"bonds_to_the_centre": [{"ligand": "O", "count": 1, "distances_Å": {"Ta–O": 1.714}, "bond_order": 1.97, "relaxed_force_constant_N_per_m": 851, "ligand's_intrinsic_charge_e": -0.65}, {"ligand": "OH", "count": 2, "distances_Å": {"Ta–O": 1.899}, "bond_order": 0.98, "relaxed_force_constant_N_per_m": 393, "ligand's_intrinsic_charge_e": -0.39}], "angles_degrees": {"O–Ta–O": [117, 123]}, "centre's_charge_e": {"intrinsic": 1.43, "Bader": 2.3}, "centre's_intrinsic_spin_population": 1.06, "dipole_moment_D": 1.68, "highest_filled_level_eV": -6.16, "orbital_gap_eV": 3.74, "zero_point_energy_kJ_per_mol": 75.7, "entropy_at_298_K_J_per_mol_K": 338, "strongest_harmonic_infrared_bands_[cm⁻¹,km/mol]": [[431, 208], [503, 288], [716, 186], [1012, 157], [3948, 369]], "atoms_Å": "Ta 0.000 0.000 0.000; O -0.383 -1.388 -0.929; O 1.549 0.970 -0.515; H 2.190 0.853 -1.215; O -1.410 0.755 1.024; H -2.331 0.527 1.136"}}, {"species": "OH", "name": "hydroxyl radical", "formula": "HO", "smiles": "[OH]", "spin": "doublet", "⟨S²⟩_in_ωB97M-V": 0.753}], "run_times": ["search over shapes, conformers and spins, with the learned potential OrbMol-v2, 3 runs (2 to 8 atoms): 14 to 45 s each on 4 vCPUs (Intel Xeon).", "PBE0-D3(BJ) relaxations and vibrations, in the DFT code, 3 runs (2 to 8 atoms): 5 to 1,291 s each on 4 vCPUs (AMD EPYC).", "single points in four functionals, with PBE0's charges and bond orders, in the DFT code, 3 runs (2 to 8 atoms): 8 to 142 s each on 4 vCPUs (AMD EPYC).", "PBE0 single points without and with spin–orbit coupling, in the DFT code, 3 runs (2 to 8 atoms): 4 to 37 s each on 4 vCPUs (AMD EPYC).", "CCSD(T) in a triple-zeta basis, and MP2 in a quadruple-zeta one, in the DFT code (8 atoms): 49 s on 16 vCPUs (AMD EPYC).", "CCSD(T) in a triple-zeta basis, and MP2 in a quadruple-zeta one, in the DFT code (6 atoms): 202 s on 8 vCPUs (AMD EPYC).", "CCSD(T) in a triple-zeta basis, and MP2 in a quadruple-zeta one, in the DFT code (2 atoms): 3 s on 4 vCPUs (AMD EPYC).", "PBE0-D3(BJ) single points of the two unrelaxed fragments, in the DFT code (6 atoms): 15 s on 4 vCPUs (AMD EPYC)."]}